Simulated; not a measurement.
{"formula": "Ca2AgIrO6", "space_group": "P1", "property": "effective masses", "method": {"name": "r²SCAN without spin–orbit coupling or phonons, as the bare bands' conductivity masses, averaged over each edge's carriers at 300 K", "program": "The DFT code and BoltzTraP2 26.3.1", "known_error": "We have no test on magnets, whose masses depend strongly on the functional."}, "notes": ["A carrier's mass is the harmonic mean over directions.", "The distance to the next band is the least at one k-point, among the states within 0.1 eV of the edge.", "Spin–orbit coupling on its heavy atoms can change the masses markedly.", "The moments are held in their order, which a real crystal may have lost at 300 K. Another order, even of nearly the same energy, can halve or double a heavy mass.", "The remaining notes are on the crystal's structure and ground state.", "The magnetic orders were compared without spin–orbit coupling, which is strong on Ir, and can change which is lowest.", "r²SCAN can choose the wrong magnetic order, or give one to a crystal that really has none."], "caution": "Some of these results are doubtful; see the notes after them.", "values": {"electron_mass_mₑ": 2.9, "electron_masses_by_direction_mₑ": {"at 16° from b": 1.4, "at 18° from a": 3.7, "at 8° from the normal to the ab plane": 15}, "electron_density_of_states_mass_mₑ": 3.4, "effective_density_of_conduction_states_at_300_K_per_cm3": 1.6e+20, "distance_to_the_next_conduction_band_of_its_spin_eV": 0.23, "hole_mass_mₑ": 2.8, "hole_masses_by_direction_mₑ": {"at 8° from b": 1.4, "at 17° from a": 5.2, "at 16° from the normal to the ab plane": 7.3}, "hole_density_of_states_mass_mₑ": 2.9, "effective_density_of_valence_states_at_300_K_per_cm3": 1.2e+20, "distance_to_the_next_valence_band_of_its_spin_eV": 0.1}, "structure": {"cell": {"a": 5.47, "b": 5.546, "c": 5.719, "alpha": 61.97, "beta": 61.86, "gamma": 89.99}, "sites": [["Ag", "1a", 0, 0, 0], ["Ca", "1a", 0.2364, 0.6761, 0.5318], ["Ca", "1a", 0.7299, 0.19, 0.5286], ["Ir", "1a", 0.5153, 0.5344, 0.9658], ["O", "1a", 0.2011, 0.336, 0.3859], ["O", "1a", 0.3114, 0.8035, 0.8195], ["O", "1a", 0.3832, 0.3206, 0.8428], ["O", "1a", 0.6303, 0.8058, 0.0465], ["O", "1a", 0.7727, 0.3271, 0.0497], ["O", "1a", 0.8384, 0.7751, 0.5364]], "relaxed_in": "r²SCAN", "starting_structure": "a calculated one from the Alexandria database"}, "ground_state": {"method": "r²SCAN", "program": "dft", "energy_above_hull_meV_per_atom": 57, "magnetic_order": "antiferromagnetic", "kind_of_order_is_decided_in_this_method": false}, "notes_on_the_results": {"notes": ["The gap of these bands, 0.36 eV, is well under HSE06's, 1.39, but HSE06 can overstate the gaps of such compounds, so either may be the nearer.", "The real crystal may be a metal, without these band edges.", "The magnetic cell is twice as large as the crystal's primitive cell. That folds the bands, so the next band can be the same one, brought from another wavevector.", "The remaining notes are on the crystal's structure and ground state.", "The crystal's relaxation began in space group R3 with 10 atoms in the primitive cell, and didn't keep that symmetry.", "The magnetic order is undecided, since the states that were compared may fill their orbitals differently.", "Against the structure on which the magnetic orders were first compared, the lowest one's relaxation strains the crystal by up to 5.9% and shifts atoms by up to 0.12 Å.", "Without a U, the gap in r²SCAN of a compound with moments on an open d shell can be several times too narrow."]}, "run_times": {"this_property": ["r²SCAN single point with band energies, 5 runs (20 atoms, 392 k-points, spin-polarised): from 2.5 min (bands at 320 k-points) to 2.8 min (bands at 110 k-points) on 16 vCPUs (AMD EPYC), summing to 13 min.", "BoltzTraP2, band interpolation and Boltzmann transport (20 atoms, 12 bands, 634 irreducible k-points): 11 s on 4 vCPUs (AMD EPYC).", "Together these used 3.6 vCPU-hours."]}}